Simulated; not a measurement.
{"formula": "Mg2C3", "space_group": "Pnnm", "property": "point defect", "of": {"defect": "interstitial H"}, "method": {"name": "r²SCAN supercell at one k-point, searched from several starting structures in PBEsol, corrected for its size, and set against HSE06's band edges", "program": "VASP 6.6.1, with our DFT code for the band edges and the permittivity, and pydefect 0.10.1 for the correction", "known_error": "This sort of defect wasn't checked systematically, but donors' levels deeper than 0.1 eV were 0.4 eV from measured ones on average, and anion vacancies' 0.6 eV; formation energies were 0.5 eV off for Schottky and Frenkel pairs, nearly all in halides, and a like calculation of neutral oxygen vacancies was 0.8 eV off."}, "notes": ["Charges from +1 to −1 were calculated, in a supercell of 80 atoms whose images lie 10.5 Å apart. There, at one mean-value k-point, away from Γ, VASP relaxed twelve defect structures with PBEsol, and then, with r²SCAN, the best at each charge that the defect held. A relaxation stops, often at its first step in the second functional, once it is predicted to gain under 4 meV more in the first or 8 meV in the second, and that gain is counted. One that runs out of steps may have up to 50 meV left. The size correction (after Kumagai and Oba) uses a static permittivity of 6.7 to 14.2 by axis.", "H₂ is taken as no richer than at 1000 K and 1 bar, and all else is at 0 K.", "The remaining notes are on the crystal's structure and ground state.", "The gap in r²SCAN is typically 20 to 30% too narrow, by our tests."], "caution": "Some of these results are doubtful; see the notes after them.", "structure": {"cell": {"a": 5.264, "b": 6.401, "c": 3.718}, "sites": [["Mg", "4g", 0.3917, 0.2089, 0], ["C", "2a", 0, 0, 0], ["C", "4g", 0.207, 0.8827, 0]], "relaxed_in": "r²SCAN", "starting_structure": "a calculated one from the Materials Project"}, "values": {"host_band_gap_eV": 2.42, "stable_charges": [1, 0, -1], "transition_levels": [{"charges": "+1/0", "above_valence_band_eV": 1.44, "below_conduction_band_eV": 0.99, "kind": "electron localised at the defect"}, {"charges": "0/-1", "above_valence_band_eV": null, "below_conduction_band_eV": null}], "formation_energy_with_fermi_level_at_valence_band_top_eV": {"+1": 0.3, "0": 1.74, "-1": 3.39}, "formation_energy_with_fermi_level_in_mid_gap_eV": 1.51, "growth_for_these_energies": {"favours_the_defect": "most", "chemical_potentials_from_elements_at_0_K_eV": {"H": -0.71}, "in_equilibrium_with": ["H₂ gas at 1000 K and 1 bar"]}, "unpaired_electrons": {"+1": 0, "0": 1, "-1": 0}, "capture_of_a_carrier": {"charge_before": 0, "captures": "hole", "zero_phonon_line_eV": 1.44, "relaxation_energy_eV": 1.14, "mean_phonon_energy_meV": 92, "huang_rhys_factor": 12.4, "classical_barrier_to_nonradiative_capture_eV": 0.02, "emission_peak_if_radiative_eV": null, "emission_width_at_300_K_eV": null}}, "ground_state": {"method": "r²SCAN", "program": "our DFT code", "energy_above_hull_meV_per_atom": 59, "magnetic_order": "none"}, "notes_on_the_results": {"notes": ["Aligned by the mean electrostatic potential, HSE06's valence-band top lies 0.37 eV below r²SCAN's, and its conduction-band bottom 0.07 eV above r²SCAN's, whose gap is 1.98 eV with the supercell's settings. Unless it is said below, a deep level stays put while those edges move, so its depth changes by that edge's shift.", "At the level (+1/0) the electron is localised on a bonded pair of C that were 1.28 Å apart. Its energy is taken from the orbital that it fills, in the distorted cell with that orbital empty, since r²SCAN would spread it out, and moves with the conduction-band bottom from r²SCAN to HSE06. The level (0/−1) isn't settled, since if the localised electron comes out too deep, it comes out too near the conduction band. The crossing (+1/−1) doesn't depend on that, and lies 1.55 eV above the valence-band top.", "At a charge of +1, it has 1 C at 1.13 Å. At a charge of −1, it has 5 Mg at 2.19 to 2.63 Å and 4 C at 2.59 to 2.67 Å. At a charge of 0 the defect has the localised electron. It is shared by two C that were already bonded, and hold 32% and 28% of its orbital. Their bond lengthens from 1.28 to 1.34 Å.", "At a charge of 0 the defect can capture a hole from the valence-band top, which frees 1.44 eV. The atoms then move, by 1.7 amu^½ Å in mass-weighted distance, and give 1.14 eV to phonons, so the emission peaks at 0.29 eV. Of that relaxation, 0.18 eV is the correction for the cell's size, mostly for the ions' polarisation beyond it. The motion and its forces are only those within the cell. By the forces that set off that motion, the phonons' mean energy is 92 meV, and so the Huang–Rhys factor is 12. That makes the band 0.76 eV wide at half its height in the cold, and 0.79 eV at 300 K. The two states' parabolas cross 0.02 eV up, which is the classical barrier to capture without light. Any error in HSE06's gap passes into these energies. Stiff modes rule the phonons' mean energy, so the Huang–Rhys factor is a lower bound. By these energies so much of what the capture frees goes to phonons that it would hardly give light, so its peak and width are only for information. In our tests in GaN, this method's emission peaks were 0.15 to 0.9 eV too low.", "These numbers aren't settled, and are only for information. Counted from the valence-band top, the runs put the level (0/−1) at 1.66 eV.", "The charge 0 is stable by only 0.11 eV, which is within this method's error, so it may not be stable at all. Only its likeliest places were calculated, so a lower one may have been missed. Only the nearest neighbours are listed, so longer bonds may be left out. HSE06 often makes so wide a gap too narrow, by a few tenths of an eV or, in the widest, by over 2 eV, so levels may lie further from one edge or both than is given, and one just inside the true gap may be missed. The edges' error also passes into the formation energies of charged states, and of those with a shallow or localised carrier."]}, "run_times": {"this_property": ["Our DFT code, r²SCAN single point (10 atoms, 72 k-points): 3 s on 4 vCPUs (AMD EPYC 9R45).", "Our DFT code, HSE06 single point with band energies (10 atoms, 90 k-points, bands at 3 k-points): 19 s on 16 vCPUs (AMD EPYC).", "Our DFT code, r²SCAN single point with band energies (10 atoms, 192 k-points, bands at 4 k-points): 8 s on 4 vCPUs (Intel Xeon Platinum 8259CL).", "Our DFT code, r²SCAN DFPT Γ-point phonons, permittivity and Born charges with their ground state (10 atoms, 120 k-points, further k-points of its own for the field's response): 36 s on 4 vCPUs (AMD EPYC).", "pydefect, finite-size charge corrections, 19 runs: 2 to 5 s each on 4 vCPUs (AMD EPYC), summing to 50 s.", "Its runs, timed or not, include those on the perfect crystal, and any on an element, but not those behind its hull of competing phases."]}}